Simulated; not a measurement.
{"fragment": "H", "formula": "H", "covered_by": "I*, 7 in the cell, or 6.1 a nm²", "face": "NiSi₂(111)", "about": "Part of a network of reactions for the thermal atomic layer deposition of NiSi2 on itself. The slab was cut from the crystal at rev-vdW-DF2's lattice (a = 5.437 Å), and is 10.9 Å thick, with its lowest 50% of atoms held and Si outermost. In rev-vdW-DF2 it had the lowest surface energy of 18 endings of 9 low-index faces that aren't polar, each in its smallest cell, at chemical potentials midway between those of the film's equilibria with its two neighbouring solids. In rev-vdW-DF2's tests of this slab with Cl, CO and an adatom, a finer k-mesh than the energies' moved an energy of adsorption by up to 0.02 eV (2.5%), a wider cell (where the site was the same) by 0.009 eV (1.1%), and more held layers by 0.01 eV (1.2%), where the percentages are of those energies' mean size.", "method": "Plane-wave PAW DFT in our DFT code. rev-vdW-DF2 made the structures and vibrations, from starts that learned potentials proposed, and r²SCAN+rVV10, optB88-vdW and RPBE are single points on those structures. optB88-vdW is close kin to rev-vdW-DF2, so their agreement shows little. RPBE has no dispersion, so it binds large fragments too weakly, to the slab and to each other. A star marks what is adsorbed. Energies are electronic, with no zero-point energy unless they say so. PET-MAD ran with D3 dispersion. The slab is Ni36Si72, with its lowest 54 atoms held, in a cell of 1.15 nm² by 27.5 Å, with a dipole correction. Its k-mesh is 2×2 shifted for structures and 3×3 shifted for energies, which are extrapolated from a Gaussian smearing of 0.2 eV. Each energy had a search for lower electronic states. rev-vdW-DF2's also tested for a magnet, and the other methods have spin only where it found one. In a bond or a structure the slab's atoms are marked (s) and the layer's (l), and z is from the slab's highest atom under the layer alone. Atoms count as bonded within 1.22 times the sum of their covalent radii plus 0.1 Å, and hollows of different stacking aren't told apart. Wavenumbers are with the slab held still, so by the reduced mass the stretch of a bond to one of its atoms is too low, by up to about half where that atom is much the lighter. The layer is held still too, so the stretch of a heavy atom's bond to one of its light atoms can be several times too low. The layer's copies are spectators, and whatever the equation names is added to them. Every structure has that same count, which stay whole on the slab but are arranged anew, and its energy is taken against the layer alone, as its own search arranged it, which needn't be the lowest way. What is added can squeeze the spectators into the rest of a small cell, which can cost more than on a wide face at this coverage. Only a metal atom that is added, bare or in a complex, may bond to spectators, and not if one of its ligands is their like. Any other bond to one counts as another species, and so as another step. Whether such a layer would form, or last at a process's temperature, isn't tested here.", "the_layer_alone_in_rev-vdW-DF2": {"copies_by_their_bonds": {"I to 1 Si": 7}}, "known_errors": ["Against 9 binding energies of H, O and small molecules on Ru, Rh and Ir, derived from measurements, the mean absolute error was 0.33 eV (29% of the mean size) in rev-vdW-DF2, 0.49 (43%) in r²SCAN+rVV10, 0.33 (29%) in optB88-vdW and 0.29 (25%) in RPBE. In rev-vdW-DF2, all of them were too strong. RPBE's error is mostly that of NH₃ and two alkanes, which it binds too weakly or not at all. In rev-vdW-DF2, 7 differences between them of over 0.2 eV (0.61 on average) were 25% off, and 100% had the right sign. So rev-vdW-DF2 missed our pass mark (0.2 eV and 25%, with differences under 50% off and 85% right in sign). Trends between faces are barely tested. No measured case had a halogen, a precursor or a large ligand, or was on Mo or a compound.", "That check is of clean faces. Among spectators only two values were checked, water's binding among O on Ru and CO's barrier to burning among O on Rh (with 0.44 of a layer, against the measured 0.5), and the mean absolute error was 0.18 eV (20% of the mean size) in rev-vdW-DF2, 0.33 (37%) in r²SCAN+rVV10, 0.18 (21%) in optB88-vdW and 0.27 (30%) in RPBE. These are too few for a pass.", "A lower arrangement may exist. A fragment that is no step's reactant has seldom had such a start.", "Of 161 random states and tops on covered faces, a search twice as long from another seed found one lower by over 0.1 eV for 29 (18%), by 1.12 eV at most, and only a higher one for 25. It found one for 1 of the 2 that had none.", "In 14 random cases with no spin in the narrower cells, VASP's r²SCAN+rVV10 gave the saddles' heights over their two ends within 0.008 eV of this program's on average (1.0% of their mean size), and 0.04 eV at worst."], "search": "The learned potential PET-MAD relaxed 65 starts, and then 32 changes to the lowest. Some were set aside, as it bonded to a spectator (5 starts); a spectator rose out of contact with the slab (1 start). Another learned potential relaxed the lowest again. DFT relaxed 4 of the proposed structures.", "reaction": "0.5 H2(g) → H*", "its_energy_eV": {"covered": {"rev-vdW-DF2": -0.23, "r²SCAN+rVV10": -0.41, "optB88-vdW": -0.23, "RPBE": -0.12, "range": "0.29 eV, 117% of their mean size (0.18 eV without RPBE)", "signs": "agree"}, "clean": {"rev-vdW-DF2": -0.28, "r²SCAN+rVV10": -0.42, "optB88-vdW": -0.3, "RPBE": -0.22}}, "rise_from_the_clean_face_eV": {"rev-vdW-DF2": 0.05, "r²SCAN+rVV10": 0.01, "optB88-vdW": 0.07, "RPBE": 0.1, "range": "0.09 eV, of values near zero (0.06 eV without RPBE)", "signs": "too near zero to tell"}, "in_rev-vdW-DF2": {"bonded": "H to 1 Si", "bonded_on_the_clean_face": "H to 1 Si", "bonds_to_the_slab_Å": {"H1–Si(s)": [1.5]}, "bader_charge_e": -0.58, "work_function_eV": {"the_layer_alone": 5.1, "with_it": 5.08}, "wavenumbers_cm-1": "480 495 2057", "to_the_nearest_spectators_Å": ["H1–I(l) 3.61", "H1–I(l) 3.62", "H1–I(l) 3.66"], "structure_Å": "H1 0.00 0.00 1.40; Si(s) 0.01 0.04 -0.09; I(l) -1.33 3.20 2.40; I(l) 3.46 0.41 2.41; I(l) -3.52 -0.02 2.41"}, "run_times": ["a search for a fragment's layers with the learned potential PET-MAD (119 atoms): 1,634 s on 16 vCPUs (AMD EPYC).", "anneals by molecular dynamics, and relaxations with a learned potential, and not DFT (115 atoms): 102 s on one shared H100.", "relaxations with a learned potential, and not DFT, 2 runs (115 to 116 atoms): 1 to 2 s each on one shared H100.", "rev-vdW-DF2 relaxation of a slab in our DFT code, 8 runs (115 to 116 atoms): 69 to 205 s each on 16 vCPUs (AMD EPYC, Intel Xeon).", "rev-vdW-DF2 single point on a slab in our DFT code, with a search for lower electronic states, 3 runs (115 to 116 atoms): 27 to 395 s each on 16 vCPUs (AMD EPYC).", "a search for a fragment's poses with the learned potential PET-MAD (109 atoms): 85 s on 16 vCPUs (AMD EPYC).", "a search for a fragment's poses among spectators with the learned potential PET-MAD (116 atoms): 322 s on 16 vCPUs (Intel Xeon).", "r²SCAN+rVV10 single point on a slab in our DFT code, with a search for lower electronic states, 2 runs (115 to 116 atoms): 216 to 217 s each on 16 vCPUs (AMD EPYC).", "optB88-vdW single point on a slab in our DFT code, with a search for lower electronic states, 2 runs (115 to 116 atoms): 60 to 91 s each on 16 vCPUs (AMD EPYC).", "RPBE single point on a slab in our DFT code, with a search for lower electronic states, 2 runs (115 to 116 atoms): 61 to 80 s each on 16 vCPUs (AMD EPYC, Intel Xeon).", "rev-vdW-DF2 force constants of an adsorbate by finite differences in our DFT code (116 atoms): 362 s on 16 vCPUs (Intel Xeon)."]}